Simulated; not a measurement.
{"formula": "Pr3TaO7", "space_group": "Cmcm", "property": "large polarons", "method": {"name": "r²SCAN, by Fröhlich's model and Feynman's solution of it, from the band masses, the Born charges and the vibrations at Γ", "program": "our DFT code", "known_error": "In our tests on six simple semiconductors and halides, the electrons' coupling lay within 20% of the value that follows from measurements in five (listed by Devreese, arXiv:cond-mat/0004497) and was half of it in CuCl (whose measured phonon we took from memory), and holes, edges of d or f bands and compounds of Pb, Bi or Po weren't tested; none of those tests used our PAW files with 4f in the core."}, "notes": ["The values leave out spin–orbit coupling.", "The remaining notes are on the crystal's structure and ground state.", "A real form can lie above another if it is made at high pressure or temperature. DFT can also misrank two forms, as r²SCAN puts rutile above anatase, and hcp Co above bcc.", "Pr is calculated as trivalent, with its 4f electrons held in the core, so their moment and levels are left out. Its PAW file is pslibrary's, regenerated with an added f projector that was set by agreement with VASP.", "Pr's filled 4f level can really lie above the anions' bands, and narrow the gap greatly.", "The gap in r²SCAN is usually too narrow, unless a real 4f level lies inside it.", "The ground state's values with spin–orbit coupling are our DFT code's without it, plus the changes that VASP finds in r²SCAN, since our DFT code can't add it with our PAW files that hold 4f electrons in the core."], "caution": "Some of these results are doubtful; see the notes after them.", "structure": {"cell": {"a": 11.088, "b": 7.55, "c": 7.718}, "sites": [["Pr", "4a", 0, 0, 0], ["Pr", "8g", 0.2256, 0.2989, 0.25], ["Ta", "4b", 0, 0.5, 0], ["O", "4c", 0, 0.4327, 0.25], ["O", "8g", 0.1308, 0.0241, 0.25], ["O", "16h", 0.1251, 0.3148, 0.535]], "relaxed_in": "r²SCAN", "starting_structure": "a calculated one from the Materials Project"}, "values": {"electron_frohlich_coupling": null, "electron_polaron_binding_meV": null, "electron_polaron_mass_m_e": null, "hole_frohlich_coupling": null, "hole_polaron_binding_meV": null, "hole_polaron_mass_m_e": null, "mean_longitudinal_polar_phonon_meV": null}, "ground_state": {"method": "r²SCAN", "program": "our DFT code", "energy_above_hull_meV_per_atom": 6, "magnetic_order_without_4f_moments": "none"}, "notes_on_the_results": {"notes": ["A vibration at Γ is imaginary, at 66i cm⁻¹, so the crystal would distort. That vibration's kinetic energy is 87% Pr and 13% O. The model can't be solved with that vibration. ε∞, which doesn't depend on the vibrations, is 4.47.", "The remaining notes are on the crystal's structure and ground state.", "The crystal lies 6 meV per atom above another structure of this formula, one built by analogy with a form of Nd₃TaO₇, in space group Pnma."]}, "run_times": {"this_property": ["Our DFT code, r²SCAN DFPT Γ-point phonons, permittivity and Born charges with their ground state (22 atoms, 36 k-points, 192-point k-mesh for the field's response in a reduced basis): 9.1 min on 16 vCPUs (AMD EPYC).", "Our DFT code, r²SCAN single point with band energies, 2 runs (22 atoms, 36 k-points): 13 s (bands at 56 k-points) and 14 s (bands at 91 k-points) on 16 vCPUs (AMD EPYC).", "Our DFT code, r²SCAN single point with band energies, 2 runs (22 atoms, 36 k-points, bands at 4 k-points): 11 to 12 s each on 4 vCPUs (AMD EPYC).", "Together these used 2.6 vCPU-hours."]}}